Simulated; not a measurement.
{"formula": "C12H13ClN2O4", "space_group": "P2_1", "property": "electric field gradients and quadrupole couplings", "method": {"name": "r²SCAN+rVV10", "program": "dft", "known_error": "In our tests on 74 crystals, 83 quadrupole couplings of various elements lay typically 10% from the measured ones, and within 25% four times in five, though small ones can be far off."}, "notes": ["The gradients are for atoms at rest. Vzz is the tensor's principal value of largest size. A coupling is the size of eQVzz/h, for the isotope's tabulated quadrupole moment Q (Stone, IAEA, INDC(NDS)-0833, 2021). A site's number counts its element's sites in the structure's order.", "Our tests had no ²H, and no ¹⁴N in a molecule. Where water or a CH₃, NH₃ or NH₄ group turns, a measured coupling is an average, and can be far smaller.", "The remaining notes are on the crystal's structure and ground state.", "In a crystal of molecules, the gap in r²SCAN+rVV10 was typically 35 to 45% narrower than by G₀W₀ in our tests."], "caution": "Some of these results are doubtful; see the notes after them.", "structure": {"cell": {"a": 4.446, "b": 16.915, "c": 8.279, "beta": 95.97}, "sites": [["C", "2a", 0.0207, 0, 0.0017], ["C", "2a", 0.0219, 0.3958, 0.1859], ["C", "2a", 0.0202, 0.1812, 0.6622], ["C", "2a", 0.0474, 0.1163, 0.5577], ["C", "2a", 0.1358, 0.6129, 0.5896], ["C", "2a", 0.1856, 0.7413, 0.3838], ["C", "2a", 0.2052, 0.8551, 0.901], ["C", "2a", 0.2489, 0.9627, 0.095], ["C", "2a", 0.2727, 0.0529, 0.6013], ["C", "2a", 0.3402, 0.6727, 0.6318], ["C", "2a", 0.3513, 0.8878, 0.0461], ["C", "2a", 0.367, 0.7373, 0.5298], ["H", "2a", 0.0653, 0.5575, 0.968], ["H", "2a", 0.053, 0.4402, 0.5421], ["H", "2a", 0.1134, 0.563, 0.6693], ["H", "2a", 0.136, 0.3744, 0.2994], ["H", "2a", 0.2036, 0.7911, 0.3034], ["H", "2a", 0.2721, 0.7978, 0.8593], ["H", "2a", 0.288, 0.498, 0.2017], ["H", "2a", 0.3293, 0.1392, 0.8068], ["H", "2a", 0.3486, 0.9901, 0.2061], ["H", "2a", 0.3373, 0.3726, 0.7559], ["H", "2a", 0.4018, 0.4427, 0.526], ["H", "2a", 0.3666, 0.2943, 0.894], ["H", "2a", 0.53, 0.7837, 0.5623], ["O", "2a", 0.1892, 0.1863, 0.8063], ["O", "2a", 0.239, 0.409, 0.56], ["O", "2a", 0.2834, 0.9941, 0.509], ["O", "2a", 0.4457, 0.062, 0.7328], ["N", "2a", 0.1116, 0.4671, 0.1361], ["N", "2a", 0.4231, 0.3504, 0.867], ["Cl", "2a", 0.4326, 0.1678, 0.1829]], "relaxed_in": "r²SCAN+rVV10", "starting_structure": "a measured one from the Crystallography Open Database"}, "values": {"sites": {"C1": {"Vzz_1e21_V_per_m2": -3.06, "asymmetry": 0.79}, "C2": {"Vzz_1e21_V_per_m2": -3.4, "asymmetry": 0.79}, "C3": {"Vzz_1e21_V_per_m2": -3.45, "asymmetry": 0.23}, "C4": {"Vzz_1e21_V_per_m2": 1.3, "asymmetry": 0.46}, "C5": {"Vzz_1e21_V_per_m2": 2.73, "asymmetry": 0.08}, "C6": {"Vzz_1e21_V_per_m2": 2.08, "asymmetry": 0.14}, "C7": {"Vzz_1e21_V_per_m2": 1.78, "asymmetry": 0.42}, "C8": {"Vzz_1e21_V_per_m2": 1.81, "asymmetry": 0.42}, "C9": {"Vzz_1e21_V_per_m2": 3.58, "asymmetry": 0.35}, "C10": {"Vzz_1e21_V_per_m2": 3.56, "asymmetry": 0.79}, "C11": {"Vzz_1e21_V_per_m2": 3.67, "asymmetry": 0.59}, "C12": {"Vzz_1e21_V_per_m2": 2.92, "asymmetry": 0.22}, "H1": {"Vzz_1e21_V_per_m2": 2.8, "asymmetry": 0.08, "isotope": "2H", "quadrupole_coupling_size_MHz": 0.194, "highest_NQR_line_MHz": 0.149}, "H2": {"Vzz_1e21_V_per_m2": 3.46, "asymmetry": 0.12, "isotope": "2H", "quadrupole_coupling_size_MHz": 0.239, "highest_NQR_line_MHz": 0.186}, "H3": {"Vzz_1e21_V_per_m2": 2.89, "asymmetry": 0.05, "isotope": "2H", "quadrupole_coupling_size_MHz": 0.2, "highest_NQR_line_MHz": 0.153}, "H4": {"Vzz_1e21_V_per_m2": 2.7, "asymmetry": 0.09, "isotope": "2H", "quadrupole_coupling_size_MHz": 0.187, "highest_NQR_line_MHz": 0.144}, "H5": {"Vzz_1e21_V_per_m2": 2.91, "asymmetry": 0.08, "isotope": "2H", "quadrupole_coupling_size_MHz": 0.201, "highest_NQR_line_MHz": 0.155}, "H6": {"Vzz_1e21_V_per_m2": 2.87, "asymmetry": 0.09, "isotope": "2H", "quadrupole_coupling_size_MHz": 0.198, "highest_NQR_line_MHz": 0.153}, "H7": {"Vzz_1e21_V_per_m2": 2.16, "asymmetry": 0.22, "isotope": "2H", "quadrupole_coupling_size_MHz": 0.149, "highest_NQR_line_MHz": 0.12}, "H8": {"Vzz_1e21_V_per_m2": 2.31, "asymmetry": 0.23, "isotope": "2H", "quadrupole_coupling_size_MHz": 0.159, "highest_NQR_line_MHz": 0.128}, "H9": {"Vzz_1e21_V_per_m2": 2.83, "asymmetry": 0.09, "isotope": "2H", "quadrupole_coupling_size_MHz": 0.195, "highest_NQR_line_MHz": 0.151}, "H10": {"Vzz_1e21_V_per_m2": 2.66, "asymmetry": 0.21, "isotope": "2H", "quadrupole_coupling_size_MHz": 0.184, "highest_NQR_line_MHz": 0.147}, "H11": {"Vzz_1e21_V_per_m2": 3.2, "asymmetry": 0.12, "isotope": "2H", "quadrupole_coupling_size_MHz": 0.221, "highest_NQR_line_MHz": 0.173}, "H12": {"Vzz_1e21_V_per_m2": 3.48, "asymmetry": 0.15, "isotope": "2H", "quadrupole_coupling_size_MHz": 0.241, "highest_NQR_line_MHz": 0.19}, "H13": {"Vzz_1e21_V_per_m2": 2.85, "asymmetry": 0.06, "isotope": "2H", "quadrupole_coupling_size_MHz": 0.197, "highest_NQR_line_MHz": 0.151}, "O1": {"Vzz_1e21_V_per_m2": 13.5, "asymmetry": 0.58, "isotope": "17O", "quadrupole_coupling_size_MHz": 8.36, "highest_NQR_line_MHz": 2.37}, "O2": {"Vzz_1e21_V_per_m2": -12.6, "asymmetry": 0.87, "isotope": "17O", "quadrupole_coupling_size_MHz": 7.79, "highest_NQR_line_MHz": 2.11}, "O3": {"Vzz_1e21_V_per_m2": -12.6, "asymmetry": 0.6, "isotope": "17O", "quadrupole_coupling_size_MHz": 7.82, "highest_NQR_line_MHz": 2.21}, "O4": {"Vzz_1e21_V_per_m2": -10.5, "asymmetry": 0.93, "isotope": "17O", "quadrupole_coupling_size_MHz": 6.48, "highest_NQR_line_MHz": 1.73}, "N1": {"Vzz_1e21_V_per_m2": 3.22, "asymmetry": 0.7, "isotope": "14N", "quadrupole_coupling_size_MHz": 1.59, "highest_NQR_line_MHz": 1.47}, "N2": {"Vzz_1e21_V_per_m2": -6.24, "asymmetry": 0.49, "isotope": "14N", "quadrupole_coupling_size_MHz": 3.08, "highest_NQR_line_MHz": 2.69}, "Cl": {"Vzz_1e21_V_per_m2": 34.3, "asymmetry": 0.08, "Vzz_axis": "towards a neighbouring C", "isotope": "35Cl", "quadrupole_coupling_size_MHz": 67.7, "highest_NQR_line_MHz": 33.9}}}, "ground_state": {"method": "r²SCAN+rVV10", "program": "dft", "energy_above_hull_meV_per_atom": 198, "magnetic_order": "none"}, "notes_on_the_results": {"notes": ["Among the atoms of Cl, Vzz lies along 2 different directions.", "By Löwdin's projections, Cl's p orbital along the axis of Vzz holds 1.29 electrons, and the two across it 1.94 each on average. These counts move charge from anions to cations, so they compare only between sites with like neighbours, and to about 0.03 electron. In our tests such counts followed large changes of a gradient, but not always those of about 10%.", "Where the asymmetry is near 1, Vzz's sign and axis say little."]}, "run_times": {"this_property": ["r²SCAN+rVV10 single point with electric field gradients (64 atoms, 72 k-points): 25 s on 16 vCPUs (AMD EPYC).", "r²SCAN+rVV10 single point (64 atoms, 72 k-points): 74 s on 16 vCPUs (Intel Xeon).", "Together these used 26 vCPU-minutes."]}}